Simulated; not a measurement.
{"formula": "MoSeS", "space_group": "P-6m2", "property": "pair of antisites", "of": {"defect": "S and Se on each other's sites", "charge": 0}, "method": {"name": "r²SCAN+rVV10 supercell, relaxed in a fixed cell", "program": "dft", "known_error": "It wasn't checked against measurement; in our tests larger cells changed it by up to 0.52 eV, and may change it by more where the two atoms aren't neighbours or leave their sites."}, "notes": ["Two nearby atoms of unlike elements, from among S and Se, were exchanged in a supercell of 72 atoms that repeats every 11.2 Å, and all atoms were relaxed in the fixed cell.", "Only the neutral defect was calculated, though in a crystal with a gap a charged one may cost less."], "caution": "Some of these results are doubtful; see the notes after them.", "structure": {"cell": {"a": 3.237, "c": 12.766}, "sites": [["Mo", "1a", 0, 0, 0], ["Mo", "1d", "1/3", "2/3", 0.5], ["Se", "2g", 0, 0, 0.3683], ["S", "2h", "1/3", "2/3", 0.1204]], "relaxed_in": "r²SCAN+rVV10", "starting_structure": "a calculated one from the Alexandria database"}, "values": {"energy_to_exchange_two_nearby_atoms_eV": -0.13}, "ground_state": {"method": "r²SCAN+rVV10", "program": "dft", "energy_above_hull_meV_per_atom": 13, "magnetic_order": "none"}, "notes_on_the_results": {"notes": ["The pair is S–Se (3.68 Å), whose exchange takes −0.13 eV. Since that is below zero, the crystal is lower with some atoms exchanged than in this order.", "The mean distance to the atoms that were nearest to each site goes from 2.42 to 2.54 Å with Se on S's site (3 Mo) and from 2.51 to 2.39 Å with S on Se's site (3 Mo).", "The crystal's gap in r²SCAN+rVV10 is 0.65 eV, and the swap leaves no level deep in it, and no free electrons or holes.", "A learned potential (PET-OMat) gave DFT its first guess, and found no other low minimum by pushing the atoms around this pair, leaving aside any in which it goes back. The relaxation kept any symmetry that the pair has, which may be all that stops its atoms from going back.", "The remaining notes are on the crystal's structure and ground state.", "At its size, the gap in r²SCAN+rVV10 is typically 20 to 40% too narrow, by our tests, and can be under half the real one."]}, "run_times": {"this_property": ["The learned potential PET-OMat, relaxations of a supercell with an antisite pair (72 atoms, 1 defect position): 28 s on 16 vCPUs (AMD EPYC).", "r²SCAN+rVV10 relaxation in a fixed cell, 2 runs (72 atoms, 2×2×2 k-mesh): 45 s (4 steps) and 48 s (5 steps) on 16 vCPUs (AMD EPYC).", "r²SCAN+rVV10 single point, 3 runs (72 atoms): from 53 s (2×2×2 k-mesh, spin-polarised) to 2.2 min (48 k-points) on 16 vCPUs (AMD EPYC), summing to 4.1 min.", "r²SCAN+rVV10 single point, 2 runs (6 atoms): 7 s (96 k-points) and 10 s (576 k-points) on 4 vCPUs (AMD EPYC).", "Together these used 1.7 vCPU-hours.", "Its runs, timed or not, include those on the perfect crystal."]}}